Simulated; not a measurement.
{"formula": "RaNiAtO6", "space_group": "C2", "property": "relaxed structure and formation energy", "method": {"name": "r²SCAN+U (U = 2.4 eV on Ni)", "program": "our DFT code", "known_error": "On oxides and halides with a U in our tests, it missed measured formation enthalpies by 0.03 eV per atom and volumes by 1% on average."}, "notes": ["DFT took every step of the relaxation. No distortion of lower symmetry was looked for, except any that an order of spins or orbitals brings, so the crystal may be unstable against one.", "The values with spin–orbit coupling rest on a further run, with no atom moved and the spins started along c. All the others leave it out. In our tests on six compounds, our DFT code and VASP differed by 0.01 eV per atom on average in the coupling's effect on the formation energy.", "The hull is built from a list of measured and predicted phases of these elements, in the same method. Most of those were relaxed by a learned potential and then loosely by DFT, which in a few left the potential's cell as it was.", "The energies of the metals with a U, and of O₂, F₂ and Cl₂, each have a shift that is fitted to measured formation enthalpies.", "A label such as O1 counts that element's sites, in the structure's order.", "Nearly all the compounds of At and Ra from which the hull is built are copies of like elements' compounds, so a missing competing phase is likelier than usual.", "Spin–orbit coupling, left out unless a result names it, is strong in At. In our r²SCAN tests it raised four astatides' formation energies by 0.2 eV per At atom, lowered KAtF₄'s by as much, and narrowed the astatides' gaps by up to 0.9 eV.", "In our tests on oxides, the gap in r²SCAN with a U missed measured ones by 0.5 eV on average, and was about as often too wide as too narrow.", "r²SCAN+U can choose the wrong magnetic order, or give one to a crystal that really has none."], "caution": "Some of these results are doubtful; see the notes after them.", "structure": {"cell": {"a": 5.35, "b": 8.942, "c": 6.034, "beta": 91.74}, "sites": [["Ra", "2a", 0, 0, 0], ["Ni", "2b", 0, 0.6759, 0.5], ["At", "2b", 0, 0.3401, 0.5], ["O", "4c", 0.1185, 0.5197, 0.6811], ["O", "4c", 0.1868, 0.8191, 0.6757], ["O", "4c", 0.1879, 0.2067, 0.7041]], "relaxed_in": "r²SCAN+U (U = 2.4 eV on Ni)", "before_relaxation": {"source": "a guess, made by putting other elements into another crystal's structure, with its cell estimated from like compounds, by learned potentials and a fit to DFT's volumes", "space_group": "P312", "cell": {"a": 5.272, "c": 5.942}, "sites": [["Ra", "1a", 0, 0, 0], ["Ni", "1d", "1/3", "2/3", 0.5], ["At", "1f", "2/3", "1/3", 0.5], ["O", "6l", 0.3872, 0.0107, 0.6843]]}}, "values": {"formation_energy_eV_per_atom": -1.166, "energy_above_hull_meV_per_atom": 69, "band_gap_eV": 0.89, "gap_is_direct": false, "least_direct_gap_eV": 0.98, "density_g_per_cm3": 6.8, "volume_Å3_per_atom": 16.03, "magnetic_order": "ferromagnetic", "kind_of_order_is_decided_in_this_method": false, "net_moment_μB_per_formula_unit": 1.0, "formation_energy_with_spin_orbit_eV_per_atom": -1.085, "band_gap_with_spin_orbit_eV": 0.88, "dimensions_of_bonding": 3, "is_polar": true, "nearest_neighbours_Å": {"Ni–O": 1.87, "At–O": 1.97, "Ra–O": 2.75}, "neighbours": {"Ra": "6 O (2 at 2.75, 2 at 2.77 and 2 at 2.78 Å) [RaO₆ octahedron, angles 78 to 108°; 2 more O at 3.56 Å]", "Ni": "6 O (2 at 1.87, 2 at 1.92 and 2 at 2.12 Å) [NiO₆ octahedron, uneven bonds, angles 80 to 100°]", "At": "6 O (2 at 1.97, 2 at 2.02 and 2 at 2.03 Å)", "O1": "1 Ni at 1.87 Å, 1 At at 2.03 Å (Ni–O–At 100°) and 1 Ra at 2.77 Å", "O2": "1 Ni at 1.92 Å, 1 At at 2.02 Å (Ni–O–At 101°) and 1 Ra at 2.75 Å", "O3": "1 At at 1.97 Å, 1 Ni at 2.12 Å (At–O–Ni 96°) and 1 Ra at 2.78 Å"}, "lowest_mixture_of_other_formulas": [{"formula": "RaAt2O6", "space_group": "C2/c", "share_of_atoms": 0.5, "formation_energy_eV_per_atom": -1.182, "structure_is_by_analogy": true}, {"formula": "RaNiO3", "space_group": "P6_3/mmc", "share_of_atoms": 0.278, "formation_energy_eV_per_atom": -1.816, "structure_is_by_analogy": true}, {"formula": "Ni7O8", "space_group": "Fm-3m", "share_of_atoms": 0.119, "formation_energy_eV_per_atom": -1.166, "structure_is_from": "our own calculations"}, {"formula": "O2", "share_of_atoms": 0.103}], "energy_above_that_mixture_meV_per_atom": 69}, "notes_on_the_results": {"notes": ["The crystal's relaxation began in space group P312 with 9 atoms in the primitive cell, and didn't keep that symmetry.", "Through its 6 O, Ra shares corners with 6 Ni and 6 At. Through its 6 O, Ni shares edges with 3 At, and corners with 6 Ra. Through its 6 O, At shares edges with 3 Ni, and corners with 6 Ra.", "The formation energy is relative to bcc Ra, Ni's fitted energy, solid At₂ (a calculated form, as the solid has never been made) and O₂'s fitted energy.", "No other structure of this formula was found to lie lower.", "Astatine and radium have no stable isotopes, so this crystal is radioactive.", "The magnetic order is undecided, since the lowest states are too close to rank with confidence.", "The gap depends on the order: in r²SCAN+U and on the same k-points, another state, with opposed spins and no net moment, has a gap that is 0.10 eV wider.", "Occupations of the d shells' natural orbitals, out of 1 for each spin, with U = 2.4 eV on Ni: Ni, majority 0.99 × 4, 0.61 and minority 0.99 × 2, 0.98, 0.36, 0.23.", "The electrons with a U may settle in several states, and this is the lowest that a search found in this cell.", "The band gap is indirect, from Γ to the zone-boundary point k = (0, 1, 0.5). Both edges of the gap belong to the majority spin. The least direct gap within one spin lies at the zone-boundary point k = (0, 1, 0.5). Here k is in the reciprocal axes of the conventional cell.", "Spin–orbit coupling changes the gap by at most a third, and on average narrows the direct gaps by under a third of the least one, so the bands are taken not to be inverted by it."]}, "run_times": {"relaxation_and_ground_state": ["Our DFT code, r²SCAN+U single point, 33 runs: from 15 s (9 atoms, 150 k-points, light settings) to 88 s (9 atoms, 81 k-points, spin-polarised) on 4 vCPUs, summing to 26 min.", "Our DFT code, r²SCAN+U single point, 16 runs (spin-polarised): from 21 s (18 atoms, 48 k-points, light settings) to 5.9 min (36 atoms, 96 k-points) on 16 vCPUs, summing to 18 min.", "Our DFT code, r²SCAN+U search for the lowest filling of the orbitals, 3 runs (9 atoms, 3×3×3 k-mesh, spin-polarised, light settings): 19 to 46 s each on 4 vCPUs (Intel Xeon), summing to 96 s.", "Our DFT code, r²SCAN+U relaxation, 3 runs (9 atoms, spin-polarised): from 3.6 min (7×7×7 k-mesh, 11 steps) to 6.7 min (294 k-points, 23 steps) on 16 vCPUs, summing to 16 min.", "Our DFT code, r²SCAN+U single point with band energies, 2 runs (9 atoms, 384 k-points, spin-polarised): 67 s (bands at 10 k-points) and 1.8 min (bands at 245 k-points) on 16 vCPUs (Intel Xeon).", "Our DFT code, r²SCAN+U single point with band energies (9 atoms, 84 k-points, bands at 18 k-points, spin-polarised): 89 s on 4 vCPUs (Intel Xeon).", "Our DFT code, r²SCAN+U+SOC single point with band energies, 2 runs (9 atoms, 84 k-points): 79 s (bands at 18 k-points) and 6.5 min (with a search for the band edges over many further k-points) on 16 vCPUs (Intel Xeon).", "Together these used 14 vCPU-hours."]}}